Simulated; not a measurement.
{"formula": "MnPtGe", "space_group": "Pnma", "property": "electric field gradients and quadrupole couplings", "method": {"name": "r²SCAN", "program": "dft", "known_error": "These runs use the DFT code's usual PAW data, as the ground state did."}, "notes": ["The gradients are for atoms at rest. Vzz is the tensor's principal value of largest size. A coupling is the size of eQVzz/h, for the isotope's tabulated quadrupole moment Q (Stone, IAEA, INDC(NDS)-0833, 2021).", "Spin–orbit coupling is left out, which can move the gradients at and beside Pt. In our tests it moved some heavy elements' by next to nothing, and Bi's in Bi₂Se₃ by over half.", "We haven't compared a gradient at Pt with measurement, so the known error doesn't cover it.", "The gradients are those of the magnetic state, whose order, uneven filling of the orbitals or slight distortion can give a site a gradient or an asymmetry that the structure's symmetry forbids. Where it makes a site's atoms differ, the largest is given. An NQR line leaves out the hyperfine field of that order, which would split it.", "The remaining notes are on the crystal's structure and ground state.", "r²SCAN can give a metal moments that are too large, or that the real one lacks, and can choose the wrong order.", "r²SCAN's large moments on Mn made several metals' volumes over 5% too large in our tests."], "caution": "Some of these results are doubtful; see the notes after them.", "structure": {"cell": {"a": 6.355, "b": 3.871, "c": 7.89}, "sites": [["Mn", "4c", 0.0314, 0.25, 0.1655], ["Pt", "4c", 0.276, 0.25, 0.863], ["Ge", "4c", 0.1693, 0.25, 0.5615]], "relaxed_in": "r²SCAN", "starting_structure": "a guess, made by putting other elements into another crystal's structure, and relaxing or resizing it with learned potentials"}, "values": {"sites": {"Mn": {"Vzz_1e21_V_per_m2": 2.78, "asymmetry": 0.17, "isotope": "55Mn", "quadrupole_coupling_size_MHz": 22.2, "highest_NQR_line_MHz": 6.61}, "Pt": {"Vzz_1e21_V_per_m2": 13.7, "asymmetry": 0.16, "Vzz_axis": "along a"}, "Ge": {"Vzz_1e21_V_per_m2": 6.02, "asymmetry": 0.91, "isotope": "73Ge", "quadrupole_coupling_size_MHz": 28.5, "highest_NQR_line_MHz": 4.42}}}, "ground_state": {"method": "r²SCAN", "program": "dft", "energy_above_hull_meV_per_atom": 21, "magnetic_order": "antiferromagnetic"}, "notes_on_the_results": {"notes": ["By Löwdin's projections in the DFT code, Pt's d orbitals hold 9.04 electrons, and dxy + dx²−y² − (dxz + dyz)/2 − dz² is −0.05, with z along the axis of Vzz. These counts move charge from anions to cations, so they compare only between sites with like neighbours, and to about 0.03 electron. A positive imbalance makes Vzz more positive, but uneven p orbitals, which aren't counted, often outweigh it.", "The gradient at Pt is what is left of large parts that cancel.", "At Mn and Ge, a coarser mesh of k-points may change the gradient by up to a quarter, or by 0.04 × 10²¹ V/m² where it is small.", "Where the asymmetry is near 1, Vzz's sign and axis say little.", "The remaining notes are on the crystal's structure and ground state.", "In its magnetic order, a distortion shifts atoms by up to 0.02 Å, which is averaged out in the structure that is given."]}, "run_times": {"this_property": ["r²SCAN single point with electric field gradients (24 atoms, 490 k-points, spin-polarised): 8.2 min on 16 vCPUs (Intel Xeon).", "r²SCAN single point with electric field gradients on a coarser k-mesh as a check (24 atoms, 240 k-points, spin-polarised): 1.9 min on 16 vCPUs (Intel Xeon).", "r²SCAN single point (24 atoms, 240 k-points, spin-polarised): 84 s on 16 vCPUs (AMD EPYC).", "Together these used 3.1 vCPU-hours."]}}